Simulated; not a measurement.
{"formula": "TiTa3N4", "space_group": "Pm-3m", "property": "electric field gradients and quadrupole couplings", "method": {"name": "r²SCAN", "program": "dft", "known_error": "In our tests on 74 crystals, 83 quadrupole couplings of various elements lay typically 10% from the measured ones, and within 25% four times in five, though small ones can be far off."}, "notes": ["The gradients are for atoms at rest. Vzz is the tensor's principal value of largest size. A coupling is the size of eQVzz/h, for the isotope's tabulated quadrupole moment Q (Stone, IAEA, INDC(NDS)-0833, 2021). A site's number counts its element's sites in the structure's order.", "Spin–orbit coupling is left out, which can move the gradients at and beside Ta. In our tests it moved some heavy elements' by next to nothing, and Bi's in Bi₂Se₃ by over half."], "caution": "Some of these results are doubtful; see the notes after them.", "structure": {"cell": {"a": 4.361}, "sites": [["Ti", "1a", 0, 0, 0], ["Ta", "3c", 0, 0.5, 0.5], ["N", "1b", 0.5, 0.5, 0.5], ["N", "3d", 0.5, 0, 0]], "relaxed_in": "r²SCAN", "starting_structure": "an ordered model of a disordered alloy, made by putting other elements into a structure from the Materials Project or the Crystallography Open Database and relaxing it with the learned potential PET-OMat"}, "values": {"sites": {"Ti": {"Vzz_1e21_V_per_m2": 0.0}, "Ta": {"Vzz_1e21_V_per_m2": 2.03, "asymmetry": 0.0, "isotope": "181Ta", "quadrupole_coupling_size_MHz": 156, "highest_NQR_line_MHz": 33.4}, "N1": {"Vzz_1e21_V_per_m2": 0.0}, "N2": {"Vzz_1e21_V_per_m2": 0.07, "asymmetry": 0.0, "Vzz_axis": "along ⟨100⟩ (towards a neighbouring Ti)", "isotope": "14N", "quadrupole_coupling_size_MHz": 0.033, "highest_NQR_line_MHz": 0.025}}}, "ground_state": {"method": "r²SCAN", "program": "dft", "energy_above_hull_meV_per_atom": 265, "magnetic_order": "none"}, "notes_on_the_results": {"notes": ["At N2, a coarser mesh of k-points changes the gradient by 9%.", "By Löwdin's projections, N2's p orbital along the axis of Vzz holds 1.43 electrons, and the two across it 1.43 each on average. These counts move charge from anions to cations, so they compare only between sites with like neighbours, and to about 0.03 electron. In our tests an imbalance of under 0.2 electron followed the gradient poorly.", "At Ta, a coarser mesh of k-points may change the gradient by up to a quarter, or by 0.04 × 10²¹ V/m² where it is small."]}, "run_times": {"this_property": ["r²SCAN single point with electric field gradients, 2 runs (8 atoms): 10 s (2,916 k-points) and 13 s (4,394 k-points) on 4 vCPUs (AMD EPYC).", "r²SCAN single point (8 atoms, 1,024 k-points): 6 s on 4 vCPUs (AMD EPYC).", "Together these used 1.9 vCPU-minutes."]}}